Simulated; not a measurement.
{"formula": "Hg3AsSe4I", "space_group": "P6_3mc", "property": "lattice thermal conductivity", "of": {"temperature_K": 300}, "method": {"name": "the phonons' Boltzmann equation with three-phonon, four-phonon and isotope scattering, and wave-like tunnelling between branches, on forces from r²SCAN+rVV10", "program": "The DFT code, phono3py 4.13 and FourPhonon 1.3, with our own scripts for the force constants", "known_error": "In our test of r²SCAN near 300 K on 7 crystals with such strongly damped phonons, it was typically a factor of 1.4 from the measured value, and mostly too low."}, "notes": ["The conductivity is a mean over directions, for the perfect lattice as it is at 0 K, whether or not that survives to this temperature.", "The force constants were fitted to the forces in 78 randomly displaced supercells, with Born charges found by perturbation theory with r²SCAN.", "The strongest bonds set the cubic forces' share, which says little of a loosely held atom.", "The carriers' medians are weighted by the heat that each mode carries, and that of the free path needn't be the product of the other two. These medians follow whichever modes still carry the heat, so more scattering can raise them.", "Branches are counted from the lowest at each wavevector.", "The phonons' mesh has 343 wavevectors, and a listed mode's share of the heat is that of all its equivalent wavevectors together. The modes nearest Γ also stand for the longer waves that the mesh misses, so their shares, and those of the lowest frequencies, depend on the mesh. The four-phonon rates are sampled at random, so the lifetime and share of a mode that is scattered mostly that way can be far off.", "Tunnelling between branches is in the conductivity, and is left out of the shares of the heat and of the medians.", "An element's sites are numbered in the order in which the structure lists them.", "Wavevectors q are in the reciprocal axes of the conventional cell.", "The values leave out spin–orbit coupling.", "The remaining notes are on the crystal's structure and ground state.", "The gap in r²SCAN+rVV10 is typically 20 to 30% too narrow, by our tests.", "With spin–orbit coupling a gap in r²SCAN+rVV10 is usually too narrow, so it needn't be nearer the real one than the gap without."], "caution": "Some of these results are doubtful; see the notes after them.", "values": {"conductivity_W_per_m_K": 0.43, "conductivity_by_axis_W_per_m_K": {"a": 0.52, "b": 0.52, "c": 0.26}, "isotopically_pure_conductivity_W_per_m_K": 0.43, "conductivity_in_100_nm_grains_W_per_m_K": 0.34, "conductivity_by_axis_within_one_100_nm_grain_W_per_m_K": {"a": 0.41, "b": 0.41, "c": 0.21}, "frequency_below_which_heat_is_carried_in_100_nm_grains_cm-1": {"50%": 21, "90%": 45}, "percent_of_heat_by_the_lowest_three_branches_in_100_nm_grains": 64, "lattice_thermal_diffusivity_mm2_per_s": 0.31, "isochoric_heat_capacity_MJ_per_m3_K": 1.39, "heat_carriers": {"median_free_path_nm": 26, "median_speed_km_per_s": 1.2, "median_lifetime_ps": 18, "percent_of_heat_capacity_that_carries_half_the_heat": 0.29}, "frequency_below_which_heat_is_carried_cm-1": {"50%": 18, "90%": 39}, "percent_of_heat_by_frequency_cm-1": {"0 to 10": 16, "10 to 20": 40, "20 to 30": 21, "30 to 40": 13, "40 to 50": 3, "50 to 60": 1, "60 to 70": 1, "over 70": 5}, "percent_of_heat_by_branch": {"1": 24, "2": 32, "3": 17, "4": 0, "5": 2, "6": 0, "7 to 54": 25}, "modes_that_carry_the_most_heat": [{"branch": 2, "at": "q = (1/7, 0, 0)", "equivalent_wavevectors": 6, "frequency_cm-1": 11, "speed_km_per_s": 1.5, "lifetime_ps": 64, "percent_of_heat": 11.8}, {"branch": 3, "at": "q = (1/7, 0, 0)", "equivalent_wavevectors": 6, "frequency_cm-1": 21, "speed_km_per_s": 2.7, "lifetime_ps": 18, "percent_of_heat": 11.5}, {"branch": 2, "at": "q = (1/7, 0, 1/7)", "equivalent_wavevectors": 12, "frequency_cm-1": 12, "speed_km_per_s": 1.4, "lifetime_ps": 40, "percent_of_heat": 10.3}, {"branch": 1, "at": "q = (1/7, 0, 1/7)", "equivalent_wavevectors": 12, "frequency_cm-1": 10, "speed_km_per_s": 1.1, "lifetime_ps": 34, "percent_of_heat": 5.8}, {"branch": 1, "at": "q = (1/7, 0, 0)", "equivalent_wavevectors": 6, "frequency_cm-1": 8, "speed_km_per_s": 1.1, "lifetime_ps": 41, "percent_of_heat": 4.5}, {"branch": 1, "at": "q = (1/7, 0, 2/7)", "equivalent_wavevectors": 12, "frequency_cm-1": 14, "speed_km_per_s": 1.1, "lifetime_ps": 23, "percent_of_heat": 2.9}, {"branch": 3, "at": "q = (1/7, 0, 1/7)", "equivalent_wavevectors": 12, "frequency_cm-1": 23, "speed_km_per_s": 2.5, "lifetime_ps": 2.9, "percent_of_heat": 2.5}, {"branch": 11, "at": "q = (1/7, 1/7, 1/7)", "equivalent_wavevectors": 12, "frequency_cm-1": 35, "speed_km_per_s": 1.9, "lifetime_ps": 6.1, "percent_of_heat": 2.3}], "heat_capacity_weighted_anharmonic_linewidth_percent_of_frequency": 7.6, "that_linewidth_without_four_phonon_scattering_percent": 4.9, "cubic_forces_at_classical_thermal_displacements_percent_of_harmonic": 21, "four_phonon_percent_of_heat_carrying_phonons_scattering": 36, "tunnelling_percent_of_conductivity": 23}, "structure": {"cell": {"a": 7.75, "c": 9.986}, "sites": [["Hg", "6c", 0.4965, 0.5035, 0], ["As", "2a", 0, 0, 0.011], ["Se", "2b", "1/3", "2/3", 0.1381], ["Se", "6c", 0.1509, 0.8491, 0.3788], ["I", "2b", "1/3", "2/3", 0.7211]], "relaxed_in": "r²SCAN+rVV10", "starting_structure": "a measured one from the Crystallography Open Database"}, "ground_state": {"method": "r²SCAN+rVV10", "program": "dft", "energy_above_hull_meV_per_atom": 0, "magnetic_order": "none"}, "notes_on_the_results": {"notes": ["The conductivity would be 58% higher without four-phonon scattering, and unchanged in the relaxation-time approximation.", "Our own correction for the longest sound waves, which phono3py's mesh samples poorly, gives 17% of the conductivity.", "The grains' walls are taken to scatter every phonon. The conductivity in grains includes 0.10 W/(m K) of tunnelling, which was calculated again with the walls' scattering added to the modes' widths. The values by axis within one grain include tunnelling.", "Tunnelling isn't calculated again for the mean values without four-phonon scattering and with one isotope of each element, but is held at 0.10 W/(m K).", "By the fitted force constants, the lowest optical mode at Γ is 24 cm⁻¹, moving the atoms mostly along c, with 93% of its kinetic energy on Hg; and the lowest mode of the waves that double the cell, at A, is 19 cm⁻¹, moving the atoms mostly perpendicular to c, with 66% of its kinetic energy on Hg and 21% on Se (16% on Se2). Under 40 cm⁻¹ the fit can be off by tens of cm⁻¹, and can hide a weak instability. A mode can be low because its atoms are heavy, so these shares needn't show which atom is held most loosely.", "At 300 K its phonons are strongly damped. Heat then also shifts their frequencies, which is left out, and can change the value by a third or more.", "A separate calculation of its harmonic spectrum, by frozen waves, found no imaginary mode at its own wavevectors.", "The remaining notes are on the crystal's structure and ground state.", "The ground state's band edges weren't searched for again with spin–orbit coupling, so its gap with that may be too wide."]}, "run_times": {"this_property": ["Drawing of randomly displaced supercells: 2 s on 4 vCPUs (AMD EPYC).", "r²SCAN+rVV10 single point, 82 runs: from 20 s (72 atoms, 3 k-points) to 69 s (90 atoms, 6 k-points) on 16 vCPUs (AMD EPYC), summing to 53 min.", "r²SCAN DFPT permittivity and Born charges with their ground state (18 atoms, 48 k-points, 100-point k-mesh for the density and further k-points of its own for the field's response): 2.0 min on 16 vCPUs (AMD EPYC).", "phono3py and FourPhonon, phonon Boltzmann transport with three-phonon scattering and randomly sampled four-phonon processes, after a fit of force constants to given forces (18 atoms, 343 three-phonon q-points): 3.0 min on 16 vCPUs (AMD EPYC).", "Together these used 16 vCPU-hours."]}}